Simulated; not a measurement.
{"formula": "Ca5Ag2Au", "space_group": "I4/mcm", "property": "Mössbauer parameters", "of": {"nucleus": "197Au"}, "method": {"name": "r²SCAN", "program": "dft", "known_error": "Those of linear gold(I) were 11 to 38% too small, and those of square-planar gold(III) up to 1.9 mm/s off, most of all where the measured one is near zero."}, "notes": ["Spin–orbit coupling is left out, which can move the gradients at and beside Au. In our tests it moved some heavy elements' by next to nothing, and Bi's in Bi₂Se₃ by over half.", "The line was fitted to shifts from −1.47 to +2.45 mm/s, so one outside that range may be further off."], "structure": {"cell": {"a": 7.815, "c": 15.024}, "sites": [["Ca", "4c", 0, 0, 0], ["Ca", "16l", 0.1719, 0.6719, 0.1479], ["Ag", "8h", 0.3756, 0.8756, 0], ["Au", "4a", 0, 0, 0.25]], "relaxed_in": "r²SCAN", "starting_structure": "a calculated one from the Alexandria database"}, "values": {"sites": {"Au": {"isomer_shift_mm_per_s": null, "quadrupole_splitting_mm_per_s": -1.04, "Vzz_1e21_V_per_m2": -9.76, "asymmetry": 0, "Vzz_axis": "along c"}}}, "ground_state": {"method": "r²SCAN", "program": "dft", "energy_above_hull_meV_per_atom": 16, "magnetic_order": "none"}, "notes_on_the_results": {"notes": ["The parameters are for atoms at rest. Velocities are for the γ ray of 77.3 keV. The splitting has the sign of eQVzz, for the ground level's tabulated quadrupole moment Q of +547 mb (Stone, IAEA, INDC(NDS)-0833, 2021).", "At Au the isomer shift comes out as +5.59 mm/s.", "By Löwdin's projections in the DFT code, Au's d orbitals hold 9.71 electrons, and dxy + dx²−y² − (dxz + dyz)/2 − dz² is −0.01, with z along the axis of Vzz. These counts move charge from anions to cations, so they compare only between sites with like neighbours, and to about 0.03 electron. A positive imbalance makes Vzz more positive, but uneven p orbitals, which aren't counted, often outweigh it.", "The isomer shift is against a source in Pt, from the density at the nucleus by a straight line that is fitted to the measured shifts of 12 sites. It misses those by nearly a fifth of their range, so the shift isn't given as a value."]}, "run_times": {"this_property": ["r²SCAN single point with electric field gradients (16 atoms, 432 k-points): 83 s on 4 vCPUs (Intel Xeon).", "r²SCAN single point with electric field gradients on a coarser k-mesh as a check (16 atoms, 200 k-points): 34 s on 4 vCPUs (Intel Xeon).", "r²SCAN single point (16 atoms, 200 k-points): 82 s on 4 vCPUs (Intel Xeon).", "Together these used 13 vCPU-minutes."]}}